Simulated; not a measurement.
{"formula": "CaZnTeO5", "space_group": "C2/c", "property": "band gap under pressure", "method": {"name": "r²SCAN, from cells of slightly less and more volume with the shape and atoms relaxed, at 0 K", "program": "dft", "known_error": "In our tests of r²SCAN on nine mostly stiff crystals without moments, the gap's dE/d ln V was on average 1.0 eV from the measured one and its dE/dP 7 meV per GPa, though a soft crystal's error per GPa can be many times that."}, "notes": ["The slopes leave out spin–orbit coupling, which can change them.", "The remaining notes are on the crystal's structure and ground state.", "The gap in r²SCAN is typically 20 to 30% too narrow, by our tests."], "caution": "Some of these results are doubtful; see the notes after them.", "values": {"gap_slope_with_pressure_meV_per_GPa": null, "gap_slope_with_log_volume_eV": null, "least_direct_gap_slope_with_log_volume_eV": -5.59, "hydrostatic_bulk_modulus_GPa": 75.9}, "structure": {"cell": {"a": 6.67, "b": 9.223, "c": 7.409, "beta": 114.56}, "sites": [["Ca", "4e", 0, 0.3312, 0.25], ["Zn", "4e", 0, 0.6903, 0.25], ["Te", "4a", 0, 0, 0], ["O", "4e", 0, 0.0707, 0.25], ["O", "8f", 0.0972, 0.1944, 0.5866], ["O", "8f", 0.1986, 0.4544, 0.9193]], "relaxed_in": "r²SCAN", "starting_structure": "a calculated one from the Alexandria database"}, "ground_state": {"method": "r²SCAN", "program": "dft", "energy_above_hull_meV_per_atom": 22, "band_gap_eV": 2.65, "band_gap_with_spin_orbit_eV": 2.65, "magnetic_order": "none"}, "notes_on_the_results": {"notes": ["With 2% less and more volume (steps of 0.02 in ln V), and the shape and atoms relaxed, the pressure changes by +1.57 and −1.46 GPa, which is a bulk modulus of 75.9 GPa. Each 1% of volume changes a by 0.90%, b by 0.07% and c by 0.44%, and the angles too.", "The r²SCAN gap changes by +93 meV when squeezed and by −109 meV when stretched. Those make no single slope, as the top of the valence bands moves to another k-point when squeezed. The squeezed side alone gives a dE/d ln V of −4.66 eV and the stretched side −5.44, and neither counts as a result.", "The least direct gap changes by +115 meV when squeezed and by −109 meV when stretched, so its dE/d ln V is −5.59 eV and its dE/dP is 73.6 meV per GPa.", "Its elastic constants didn't settle whether the structure is mechanically stable, and these results are for it with its symmetry kept."]}, "run_times": {"this_property": ["r²SCAN relaxation in a fixed cell, 7 runs (16 atoms, 192 k-points): from 12 s (1 step) to 27 s (5 steps) on 16 vCPUs (AMD EPYC), summing to 2.3 min.", "r²SCAN single point with band energies, 3 runs (16 atoms): from 8 s (48 k-points, bands at 59 k-points) to 10 s (45 k-points, bands at 58 k-points) on 16 vCPUs (AMD EPYC), summing to 27 s.", "Together these used 43 vCPU-minutes."]}}